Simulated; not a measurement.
{"formula": "HfV2F8", "space_group": "C2/m", "property": "relaxed structure and formation energy", "method": {"name": "r²SCAN+U (U = 1 eV on V)", "program": "dft", "known_error": "On oxides and halides with a U in our tests, it missed measured formation enthalpies by 0.03 eV per atom and volumes by 1% on average. Its competing phases and elements may have used any of our builds. Put on one zero, their energies agreed within 0.13 meV per atom in nine of ten, but about one magnetic run in fifty ended in another state."}, "notes": ["A learned potential took the relaxation's first steps, and DFT finished it. No distortion of lower symmetry was looked for, except any that an order of spins or orbitals brings, so the crystal may be unstable against one.", "The values with spin–orbit coupling rest on a further run, with no atom moved and the spins started along c. All the others leave it out.", "The hull is built from a list of measured and predicted phases of these elements, in the same method. Most of those were relaxed by a learned potential and then loosely by DFT, which in a few left the potential's cell as it was.", "The energies of the metals with a U, and of O₂, F₂ and Cl₂, each have a shift that is fitted to measured formation enthalpies.", "In our tests on fluorides of Cr and Co, the method favoured the metal's higher valence by about 0.2 eV per metal atom, which bears on the energy above the hull.", "A label such as F1 counts that element's sites, in the structure's order.", "The formation energy is relative to hcp Hf, V's fitted energy and F₂'s fitted energy.", "Our list of phases has no other structure of this formula, so none was compared.", "In our tests on five chlorides and bromides, the gap in r²SCAN with a U was up to 1.5 eV too narrow. We have tested no fluoride, whose gap may be several eV too narrow.", "r²SCAN+U can choose the wrong magnetic order, or give one to a crystal that really has none."], "values": {"formation_energy_eV_per_atom": -3.437, "energy_above_hull_meV_per_atom": 58, "band_gap_eV": 2.62, "gap_is_direct": false, "least_direct_gap_eV": 2.72, "density_g_per_cm3": 4.95, "volume_Å3_per_atom": 13.19, "magnetic_order": "antiferromagnetic", "kind_of_order_is_decided_in_this_method": true, "net_moment_μB_per_formula_unit": 0.0, "formation_energy_with_spin_orbit_eV_per_atom": -3.436, "band_gap_with_spin_orbit_eV": 2.59, "dimensions_of_bonding": 3, "is_polar": false, "nearest_neighbours_Å": {"Hf–F": 1.99, "V–F": 2.07}, "neighbours": {"Hf": "6 F (2 at 1.99 and 4 at 2.01 Å) [HfF₆ octahedron, angles 86 to 94°]", "V": "6 F (1 at 2.07, 3 at 2.08 and 2 at 2.15 Å) [VF₆ octahedron, angles 84 to 99°]", "F1": "1 Hf at 1.99 Å and 1 V at 2.07 Å (Hf–F–V 148°)", "F2": "3 V (1 at 2.08 and 2 at 2.15 Å)", "F3": "1 Hf at 2.01 Å and 1 V at 2.08 Å (Hf–F–V 142°)"}, "shortest_distances_of_other_pairs_Å": {"V–V": 3.08, "Hf–V": 3.86}, "lowest_mixture_of_other_formulas": [{"formula": "HfVF6", "space_group": "Fm-3m", "share_of_atoms": 0.727, "formation_energy_eV_per_atom": -3.682, "structure_is_from": "the Materials Project"}, {"formula": "VF2", "space_group": "P4_2/mnm", "share_of_atoms": 0.273, "formation_energy_eV_per_atom": -2.998, "structure_is_from": "the Materials Project"}], "energy_above_that_mixture_meV_per_atom": 58}, "structure": {"cell": {"a": 9.569, "b": 7.087, "c": 4.289, "beta": 93.86}, "sites": [["Hf", "2a", 0, 0, 0], ["V", "4i", 0.3823, 0, 0.7372], ["F", "4i", 0.1667, 0, 0.7446], ["F", "4i", 0.3998, 0, 0.2404], ["F", "8j", 0.0986, 0.2075, 0.246]], "relaxed_in": "r²SCAN+U (U = 1 eV on V)", "before_relaxation": {"source": "a calculated one from the Alexandria database", "space_group": "C2/m", "cell": {"a": 9.786, "b": 7.168, "c": 4.374, "beta": 93.25}, "sites": [["Hf", "2a", 0, 0, 0], ["V", "4i", 0.3796, 0, 0.7384], ["F", "4i", 0.1648, 0, 0.7478], ["F", "4i", 0.4035, 0, 0.2425], ["F", "8j", 0.0972, 0.2046, 0.2415]]}}, "notes_on_the_results": {"notes": ["Through its 6 F, Hf shares corners with 6 V. Through its 6 F, V shares edges with 2 V, and corners with 3 Hf and 2 V (V–F–V 171°).", "Occupations of the d shells' natural orbitals, out of 1 for each spin, with U = 1 eV on V: V, majority 0.99 × 3, 0.11, 0.10 and minority 0.09, 0.08, 0.03 × 3.", "The band gap is indirect, from the zone-boundary point k = (0, 0, 0.5) to Γ. The least direct gap lies at the zone-boundary point k = (1, 0, 0). Here k is in the reciprocal axes of the conventional cell."]}, "run_times": {"relaxation_and_ground_state": ["The learned potential PET-OMat, first guess at the structure, which DFT may not use (11 atoms): 12 s on 4 vCPUs (Intel Xeon).", "r²SCAN+U single point, 11 runs: from 6 s (11 atoms, 72 k-points, spin-polarised) to 17 s (22 atoms, 32 k-points, spin-polarised, light settings) on 4 vCPUs (AMD EPYC), summing to 2.1 min.", "r²SCAN+U single point, 6 runs (spin-polarised): from 8 s (22 atoms, 32 k-points, light settings) to 16 s (11 atoms, 288 k-points) on 16 vCPUs (AMD EPYC), summing to 67 s.", "r²SCAN+U relaxation, 2 runs (11 atoms, 72 k-points, spin-polarised): 10 s (7 steps) and 14 s (5 steps) on 16 vCPUs (AMD EPYC).", "r²SCAN+U single point with band energies, 2 runs (11 atoms, 288 k-points, spin-polarised): 19 s (bands at 45 k-points) and 23 s (bands at 125 k-points) on 16 vCPUs (AMD EPYC).", "r²SCAN+U single point with band energies (11 atoms, 48 k-points, bands at 10 k-points, spin-polarised): 18 s on 4 vCPUs (AMD EPYC).", "r²SCAN+U+SOC single point with band energies (11 atoms, 48 k-points, bands at 10 k-points): 14 s on 16 vCPUs (AMD EPYC).", "Together these used 49 vCPU-minutes."]}}